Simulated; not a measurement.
{"formula": "KLuW2O8", "space_group": "C2/c", "property": "relaxed structure and ground state", "method": {"name": "r²SCANh", "program": "dft", "in_general": "The crystal is relaxed with density functional theory in a plane-wave PAW code, using r²SCANh, a hybrid of r²SCAN with a tenth of exact exchange, with spin. DFT starts from a learned potential's guess (PET-MAD or PET-OMat) where that lies near the starting structure, and from the starting structure too where the guess goes far. A few collinear magnetic orders are tried wherever a moment survives, and the relaxation keeps the starting symmetry unless such an order lowers it. All this is at 0 K, for perfectly ordered crystals, without zero-point energy, spin–orbit coupling, a Hubbard U or long-range dispersion forces. Here r²SCAN relaxes each crystal first and searches its magnetic orders. r²SCANh then relaxes it again on a coarser k-mesh, and its energy is corrected to the usual mesh by the change that r²SCAN shows between the two. That leaves an error of about 2 meV per atom in an insulator, and up to 20 in a metal. Where both functionals give a crystal no moments and a gap of over 0.15 eV, and r²SCAN shows that the coarser mesh displaces its structure, that is corrected in the same way."}, "values": {"volume_Å3_per_atom": 12.79, "density_g_per_cm3": 7.68, "formation_energy_eV_per_atom": -2.742, "band_gap_eV": 4.9, "least_direct_gap_eV": 4.92, "magnetic_order": "none"}, "structure": {"cell": {"a": 10.608, "b": 10.232, "c": 7.475, "beta": 130.85}, "sites": [["K", "4e", 0, 0.2012, 0.25], ["Lu", "4e", 0, 0.7731, 0.25], ["W", "8f", 0.1977, 0.4993, 0.2354], ["O", "8f", 0.022, 0.3907, 0.9671], ["O", "8f", 0.1262, 0.0846, 0.6894], ["O", "8f", 0.1918, 0.424, 0.4444], ["O", "8f", 0.2206, 0.1571, 0.1216]], "relaxed_in": "r²SCANh", "starting_structure": "a measured one from the Crystallography Open Database", "before_relaxation": {"space_group": "C2/c", "cell": {"a": 10.591, "b": 10.245, "c": 7.5, "beta": 130.73}, "sites": [["K", "4e", 0, 0.201, 0.25], ["Lu", "4e", 0, 0.7718, 0.25], ["W", "8f", 0.1971, 0.4999, 0.2356], ["O", "8f", 0.0233, 0.3894, 0.9686], ["O", "8f", 0.1266, 0.083, 0.6891], ["O", "8f", 0.1901, 0.4232, 0.4421], ["O", "8f", 0.2212, 0.1588, 0.1218]]}}, "measured": ["Measured at an unlisted temperature: a = 10.591 Å, b = 10.245 Å, c = 7.500 Å and β = 130.73° (Wang et al., Crystal Growth & Design, 2005; COD 4505086). The relaxed volume is 0.5% smaller. In the measured cell, the relaxed fractional coordinates put every atom within 0.02 Å of its measured place."], "notes_on_the_results": {"notes": ["Relaxed KLuW₂O₈: space group C2/c, 24 atoms in the primitive cell, 12.79 Å³ per atom, 7.68 g/cm³", "Neighbours: K has 12 O at 2.75 to 3.37 Å [2 more O at 3.84 Å]. Lu has 8 O (6 at 2.22 to 2.28 and 2 at 2.72 Å). W has 6 O at 1.78 to 2.27 Å [WO₆ octahedron, uneven bonds, angles 73 to 104°]. O1 has 2 W at 1.96 and 2.09 Å, 1 Lu at 2.24 Å and 1 K at 2.99 Å. O2 has 1 W at 1.78 Å, 1 Lu at 2.22 Å and 2 K at 2.87 and 3.37 Å. O3 has 2 W at 1.78 and 2.27 Å (134° apart) and 2 K at 2.75 and 2.79 Å. O4 has 1 W at 1.81 Å, 2 Lu at 2.28 and 2.72 Å and 1 K at 3.09 Å. The shortest W–W distance is 3.27 Å, Lu–W 3.54 Å, K–W 3.63 Å and K–Lu 3.75 Å.", "Formation energy: −2.742 eV per atom, from bcc K (space group Im-3m), hcp Lu (space group P6_3/mmc, ferromagnetic in the lowest state that our search found in r²SCANh, unlike the real metal), bcc W (space group Im-3m) and O₂ molecules.", "Magnetism: no moments.", "r²SCAN had relaxed the crystal to 12.85 Å³ per atom.", "Band gap (r²SCANh): 4.90 eV, indirect, from a point near k = (0.23, 0.41, −0.17) to a point near k = (0, 0.4, 0). At their nearest, the two edges' k-points lie 0.15 Å⁻¹ apart. The least direct gap is 4.92 eV, at a point near k = (0, 0.4, 0). On this structure r²SCAN's gap is 4.06 eV, and its least direct gap is 4.08 eV. Here k is in the reciprocal axes of the conventional cell."]}, "run_times": {"this_calculation": ["r²SCAN single point, 2 runs (24 atoms): 6 s (12 k-points) and 13 s (3×3×3 k-mesh, spin-polarised) on 4 vCPUs (AMD EPYC).", "r²SCAN single point, 2 runs (24 atoms, 5×5×5 k-mesh): 8 s each on 16 vCPUs (AMD EPYC).", "r²SCAN relaxation (24 atoms, 3×3×3 k-mesh, 7 steps): 9 s on 16 vCPUs (AMD EPYC).", "r²SCANh relaxation (24 atoms, 12 k-points, 6 steps): 66 s on 16 vCPUs (Intel Xeon).", "r²SCAN single point with band energies, 2 runs (24 atoms, 3×3×3 k-mesh): 9 s (bands at 77 k-points) and 10 s (bands at 31 k-points) on 16 vCPUs.", "r²SCAN single point with band energies (24 atoms, 3×3×3 k-mesh, bands at 15 k-points): 10 s on 4 vCPUs (AMD EPYC).", "r²SCANh single point with band energies (24 atoms, 16 k-points, bands at 2 k-points): 31 s on 16 vCPUs (Intel Xeon).", "Together these used 40 vCPU-minutes."]}}